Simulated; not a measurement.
{"formula": "K3Ce2PuTe6", "space_group": "C2/m", "property": "a calculation that gave no result", "of": {"calculation": "an absorption spectrum", "settings": {"gap": "HSE06", "wavelength": 589, "thickness": 500}}, "method": {"name": "an absorption spectrum, for the crystal as relaxed in r²SCAN+rVV10", "program": "dft"}, "notes": ["The remaining notes are on the crystal's structure and ground state.", "r²SCAN leaves the 4f electron of trivalent Ce at the Fermi level, which can make an insulator a metal. A partly filled 4f shell has several states in r²SCAN, and a calculation can end in one that is up to 0.1 eV per atom above the lowest.", "A partly filled 5f shell has several states in r²SCAN, and a calculation can end in one that is up to 0.1 eV per atom above the lowest, with another gap and another ranking of the magnetic orders.", "Beside the open 4f shell of trivalent Ce, Eu or Yb, the gap in r²SCAN+rVV10 usually opens at the 4f levels, and was 4 to 8 times too narrow in our tests on five oxides.", "r²SCAN+rVV10 can choose the wrong magnetic order, or give one to a crystal that really has none."], "caution": "The crystal's structure or ground state is in some doubt; see the notes after the results.", "structure": {"cell": {"a": 8.023, "b": 13.858, "c": 8.489, "beta": 108.35}, "sites": [["K", "2a", 0, 0, 0], ["K", "4g", 0, 0.332, 0], ["Ce", "4h", 0, 0.1665, 0.5], ["Pu", "2d", 0, 0.5, 0.5], ["Te", "4i", 0.2427, 0, 0.7177], ["Te", "8j", 0.2372, 0.3355, 0.7169]], "relaxed_in": "r²SCAN+rVV10", "starting_structure": "a calculated one from the Alexandria database"}, "ground_state": {"method": "r²SCAN+rVV10", "program": "dft", "energy_above_hull_meV_per_atom": 0, "magnetic_order": "ferromagnetic", "kind_of_order_is_decided_in_this_method": false}, "notes_on_the_results": {"notes": ["The electrons settled in another state when the spectrum was calculated.", "The remaining notes are on the crystal's structure and ground state.", "The ground state's moments on plutonium are the spins alone, without the orbital moments that spin–orbit coupling brings. The real moments on plutonium, and their order, may be quite different, or they may vanish.", "The magnetic order is undecided, since the lowest states are too close to rank with confidence."]}, "run_times": {"this_calculation": ["r²SCAN+rVV10 single point with independent-particle optics, with its SCF unconverged (12 atoms, 144 k-points, 112 empty bands, spin-polarised): 3.5 min on 16 vCPUs (AMD EPYC).", "r²SCAN+rVV10 single point with independent-particle optics (12 atoms, 144 k-points, 1 k-point for the optics, 53 empty bands, spin-polarised): 12 min on 16 vCPUs (Intel Xeon).", "Together these used 4.0 vCPU-hours."]}}